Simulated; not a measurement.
{"formula": "MgZn2BeO4", "space_group": "I-42m", "property": "second-order optical susceptibility", "method": {"name": "r²SCAN perturbation theory to third order, for the electrons at low frequency with the ions held", "program": "The DFT code, with our own scripts for the figures over directions", "known_error": "In our tests on 17 crystals with gaps over 1.5 eV in r²SCAN, a main entry was typically 15% from the one measured with infrared light and at worst 3 times it, in NaNO₂, and small entries were far rougher."}, "notes": ["The response has local fields but no excitons, and keeps r²SCAN's own gap, which is about 2.8 eV on its k-mesh, though a mesh can miss the band edges.", "d is half of χ⁽²⁾, in Voigt's notation with x, y and z along a, b and c. Symmetry, and Kleinman's at low frequency, gives the entries that aren't listed, and all change sign in the inverted crystal.", "A powder's d is Kurtz and Perry's root mean square over orientations, which ignores phase matching. The largest d is a size, without its sign.", "Miller's ratio is the powder's d over the cube of the mean linear susceptibility.", "A direction in square brackets is a lattice vector's.", "r²SCAN can make the gap of an oxide of Zn far too narrow and the electrons' response too large, as in our tests it made ZnO's d₃₃ three times what Zu et al. (arXiv:2304.14532) measured.", "The remaining notes are on the crystal's structure and ground state.", "The gap in r²SCAN is typically 20 to 30% too narrow, by our tests."], "values": {"powder_d_pm_per_V": 1.83, "largest_d_with_pump_and_harmonic_polarised_alike_pm_per_V": 2.49, "light_polarised_for_that_d": "along [221]", "d_pm_per_V": {"d14": 2.16}, "refractive_indices_for_light_polarised": {"across c": 1.87, "along c": 1.874}, "miller_ratio_pm_per_V": 0.117}, "structure": {"cell": {"a": 4.387, "c": 8.591}, "sites": [["Mg", "2a", 0, 0, 0], ["Zn", "4d", 0, 0.5, 0.25], ["Be", "2b", 0, 0, 0.5], ["O", "8i", 0.2212, 0.2212, 0.3888]], "relaxed_in": "r²SCAN", "starting_structure": "a calculated one from the Alexandria database"}, "ground_state": {"method": "r²SCAN", "program": "dft", "energy_above_hull_meV_per_atom": 76, "magnetic_order": "none"}, "run_times": {"this_property": ["r²SCAN DFPT Raman tensors and χ⁽²⁾ with their ground state (8 atoms, 6×6×6 k-mesh, further k-points of its own for the field's response): 33 s on 16 vCPUs (AMD EPYC)."]}}